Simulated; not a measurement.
{"formula": "NaScO2", "space_group": "R-3m", "property": "Seebeck coefficient against doping and temperature", "of": {"carriers": "holes"}, "method": {"name": "Boltzmann equation at a constant relaxation time, on HSE06's bands with spin–orbit coupling, as our own script fitted them to its levels and r²SCAN's", "program": "The DFT code and BoltzTraP2 26.3.1", "known_error": "In our only tests with gaps over 1 eV in r²SCAN, on three oxides and TiCoSb, whose gaps reach 2.2 eV, it fell short of all 14 measured coefficients, typically by a third."}, "notes": ["BoltzTraP2 interpolated the bands from 280 k-points that symmetry leaves distinct, and misses further points near the edges by about 1 meV.", "Each mass is that of one parabolic band with as many holes and the same conductivity or Seebeck coefficient.", "The values without an axis are for grains of all orientations side by side.", "While one sign of carrier conducts, the coefficient depends on how the relaxation time changes with energy, and not on its length. The second set of values has scattering in proportion to the density of states, which in doped crystals missed measurements by more, nearly always falling short, and sometimes had the wrong sign.", "Doping only moves the Fermi level in the static crystal's bands, which is crude at 10²¹ per cm³. Phonon drag and polarons are left out, and whether the crystal can be so doped or so heated isn't calculated.", "The remaining notes are on the crystal's structure and ground state.", "The gap in r²SCAN is typically 20 to 30% too narrow, by our tests."], "caution": "Some of these results are doubtful; see the notes after them.", "values": {"net_doping_per_cm3": [1e+18, 1e+19, 1e+20, 1e+21], "seebeck_coefficient_microvolt_per_K": {"300 K": [689, 492, 305, 148], "600 K": [804, 606, 408, 219], "900 K": [856, 657, 460, 265]}, "seebeck_coefficient_with_scattering_by_density_of_states_microvolt_per_K": {"300 K": [549, 353, 176, 69], "600 K": [702, 504, 311, 146], "900 K": [781, 583, 386, 203]}, "seebeck_coefficient_by_axis_microvolt_per_K": {"a": {"300 K": [681, 484, 297, 139], "600 K": [797, 599, 402, 215], "900 K": [854, 656, 458, 265]}, "c": {"300 K": [765, 568, 380, 200], "600 K": [839, 641, 442, 241], "900 K": [862, 663, 465, 264]}}, "conductivity_over_relaxation_time_1e18_per_ohm_m_s": {"300 K": [0.015, 0.15, 1.5, 14], "600 K": [0.013, 0.13, 1.2, 12], "900 K": [0.011, 0.11, 1.1, 10]}, "conductivity_over_relaxation_time_by_axis_1e18_per_ohm_m_s": {"a": {"300 K": [0.021, 0.21, 2.0, 18], "600 K": [0.016, 0.16, 1.6, 15], "900 K": [0.014, 0.14, 1.3, 13]}, "c": {"300 K": [0.0043, 0.043, 0.45, 5.9], "600 K": [0.0058, 0.058, 0.58, 6.1], "900 K": [0.0055, 0.055, 0.55, 5.4]}}, "fermi_level_below_the_valence_band_top_eV": {"300 K": [-0.12, -0.06, 0.0, 0.08], "600 K": [-0.33, -0.21, -0.09, 0.04], "900 K": [-0.57, -0.39, -0.21, -0.02]}, "conductivity_mass_in_electron_masses": {"300 K": [1.9, 1.9, 1.9, 2.0], "600 K": [2.2, 2.2, 2.3, 2.4], "900 K": [2.6, 2.6, 2.6, 2.7]}, "seebeck_mass_in_electron_masses": {"300 K": [4.6, 4.6, 4.9, 6.0], "600 K": [5.5, 5.5, 5.6, 5.7], "900 K": [5.5, 5.5, 5.5, 5.5]}, "highest_power_factor_over_relaxation_time_1e10_W_per_m_K2_s": {"300 K": 30, "600 K": 57, "900 K": 73}, "doping_at_that_power_factor_per_cm3": {"300 K": 1e+21, "600 K": 1e+21, "900 K": 1e+21}, "seebeck_coefficient_at_that_power_factor_microvolt_per_K": {"300 K": 148, "600 K": 219, "900 K": 265}, "gap_of_these_bands_eV": 5.81}, "structure": {"cell": {"a": 3.156, "c": 16.187}, "sites": [["Na", "3a", 0, 0, 0], ["Sc", "3b", 0, 0, 0.5], ["O", "6c", 0, 0, 0.2349]], "relaxed_in": "r²SCAN", "starting_structure": "a measured one from the Crystallography Open Database"}, "ground_state": {"method": "r²SCAN", "program": "dft", "energy_above_hull_meV_per_atom": 0, "magnetic_order": "none"}, "notes_on_the_results": {"notes": ["The bands are r²SCAN's, corrected by a fit to HSE06's own levels at 64 k-points. Near the edges the fit misses a point that is left out of it by about 3 meV, on average.", "The bands have a gap of 5.81 eV, against a gap of 4.58 eV in r²SCAN with spin–orbit coupling.", "Within 0.3 eV of their top, the valence bands have maxima at Γ (one valley), at Γ (one valley, 0.03 eV lower), at a point near k = (0.11, 0.1, 0.01) (one valley, 0.09 eV lower) and at a point near k = (0.04, 0.04, 0) (one valley, 0.24 eV lower). Here k is in the reciprocal axes of the conventional cell. Valleys with a barrier of under 15 meV between them count as one.", "The highest power factor is sought among the dopings of 10¹⁷ to 10²¹ per cm³ that give the coefficient the carriers' own sign, and leave the Fermi level within 0.5 eV of the gap. At 300, 600 and 900 K it is still rising at one of those limits.", "The remaining notes are on the crystal's structure and ground state.", "Learned potentials relaxed some other structures of this formula and put them higher, and DFT didn't calculate them, so one may still be lower."]}, "run_times": {"this_property": ["r²SCAN+SOC single point with band energies, 4 runs (4 atoms, 196 k-points): from 6 s (bands at 8 k-points) to 13 s (bands at 98 k-points) on 4 vCPUs (AMD EPYC), summing to 34 s.", "r²SCAN+SOC single point with band energies (4 atoms, 196 k-points, bands at 199 k-points): 9 s on 16 vCPUs (AMD EPYC).", "Gaussian-process model of a hybrid's correction to the bands, 3 runs: 1 to 2 s each on 4 vCPUs (AMD EPYC), summing to 4 s.", "HSE06+SOC single point with band energies, 2 runs (4 atoms, 108 k-points, light settings): 20 s (bands at 20 k-points) and 22 s (bands at 28 k-points) on 16 vCPUs (AMD EPYC).", "BoltzTraP2, band interpolation and Boltzmann transport (4 atoms, 5 bands, 280 irreducible k-points): 10 s on 4 vCPUs (AMD EPYC).", "BoltzTraP2, band interpolation and search for valleys (4 atoms, 5 bands, 280 irreducible k-points): 8 s on 4 vCPUs (AMD EPYC).", "Together these used 17 vCPU-minutes."]}}